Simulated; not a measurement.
{"material": "amorphous Al₀.₈Si₀.₂O₀.₉₇N₀.₄₂ on 4H-SiC", "family": "amorphous insulators on GaN and silicon carbide", "design": {"channel": "4H-SiC", "host": "Al", "guest": "Si", "share": 0.2, "nitrogen": 0.3}, "what": "one periodic stack of amorphous Al₀.₈Si₀.₂O₀.₉₇N₀.₄₂ and 4H-SiC(0001), with two interfaces", "formula": "Al40C120H24N24O56Si130", "method": "Quenched from the melt with the learned potential PET-MAD, and partly relaxed in r²SCAN with the channel's inner planes held. The barriers use this stack's line-up, HSE06 edges for the channel, and dielectric-dependent PBE0 edges for the vibrating glass. The channel is two mirrored halves, whose backs are capped with hydrogen and face each other across a gap.", "check_against_measurements": {"summary": "Barriers for holes were compared with 18 photoemission values from three groups, mostly of simple oxides on GaN. A change of insulator within one group's values was 0.63 eV off, against 1.03 eV for predicting no change, but among the metal oxides alone it was hardly better than predicting no change. Barriers for electrons failed the same check (1.6 eV off, no better than no change), and oxynitrides, the interface's own dipole and the other properties are unchecked.", "properties": {"barrier for holes": {"bar": "missed, with an error in a change of 0.63 eV, where 0.5 was allowed and predicting no change gives 1.03", "least_change_taken_as_resolved": "0.65 eV"}}, "failed": {"barrier for electrons": "an error in a change of 1.63 eV, against a bar of 0.50 and 1.60 for predicting no change"}}, "known_limit": "Against 12 measured cases on GaN and SiC, ten of this method's conduction edges were within about 0.8 eV, as often high as low. MgO's was about 3 eV too low, and that of an oxide of Al and Ti 1.5 eV too high. So a change in the barrier for electrons between insulators was no better than predicting none.", "caveats": ["By our own rule, a cell is partly crystallised if its cations' strongest Bragg peak is over half a perfect crystal's. Glassy ones have 0.15 to 0.4 of it, and some lie between.", "The hybrid's gaps of these glasses can miss those of real films by about 2 eV either way. Silica's is 9.9 eV against a measured 8.9 (Afanas'ev and Stesmans, 2000), and MgO's barriers on GaN are 2.3 eV for holes and 0.1 for electrons, against a measured 1.2 and 2.8 (Supardan and colleagues, 2019)."], "against_photoemission": "This very pair wasn't compared. In the check's Al₂O₃ on 4H-SiC, the insulator's conduction edge over the channel's valence edge is 0.82 eV below one group's measured value, and the barrier for holes is 0.71 eV above one group's measured value. Nitrogen moves the valence edge, and this design may miss by another amount.", "quench_ps": 13.8, "partly_crystallised": false, "strongest_bragg_peak_of_the_cations": 0.317, "barriers_ev": {"electrons": 1.197, "holes": 1.571}, "r2scan_gap_at_one_k_point_ev": 2.224, "largest_force_left_ev_angstrom": 0.08, "structure_from_learned_potential": {"lattice_angstrom": [[9.228, 5.328, 0.0], [-9.228, 5.328, 0.0], [0.0, 0.0, 44.86]], "sites_fractional": [["Si", 0.9923, 0.5062, 0.6145], ["Si", 0.1723, 0.8382, 0.6115], ["Si", 0.9999, 0.0079, 0.6101], ["Si", 0.1674, 0.3405, 0.6106], ["Si", 0.3328, 0.6693, 0.6108], ["Si", 0.3311, 0.1717, 0.6114], ["Si", 0.4981, 0.5049, 0.6112], ["Si", 0.6712, 0.8402, 0.6115], ["Si", 0.5005, 0.0052, 0.6119], ["Si", 0.6615, 0.3393, 0.6102], ["Si", 0.8277, 0.672, 0.6108], ["Si", 0.8324, 0.1736, 0.6117], ["C", 0.1636, 0.6674, 0.5981], ["C", 0.3344, 0.0049, 0.5975], ["C", 0.1653, 0.1725, 0.5964], ["C", 0.3323, 0.5042, 0.5964], ["C", 0.5004, 0.8372, 0.598], ["C", 0.4957, 0.3371, 0.5965], ["C", 0.6641, 0.6711, 0.5962], ["C", 0.8341, 0.0079, 0.5966], ["C", 0.6659, 0.171, 0.5976], ["C", 0.8318, 0.5062, 0.5973], ["C", 0.0017, 0.8382, 0.5985], ["C", 0.9985, 0.3409, 0.5987], ["Si", 0.1655, 0.666, 0.5553], ["Si", 0.3336, 0.0008, 0.5551], ["Si", 0.1665, 0.1678, 0.5546], ["Si", 0.3333, 0.5006, 0.5546], ["Si", 0.5001, 0.8337, 0.5553], ["Si", 0.499, 0.3339, 0.5548], ["Si", 0.6659, 0.6671, 0.5547], ["Si", 0.8334, 0.0016, 0.5547], ["Si", 0.6664, 0.1669, 0.5551], ["Si", 0.8337, 0.5013, 0.5551], ["Si", 0.0005, 0.8341, 0.5552], ["Si", 0.9995, 0.335, 0.5554], ["C", 0.1667, 0.5, 0.5408], ["C", 0.3333, 0.8333, 0.5408], ["C", 0.1667, 1.0, 0.5408], ["C", 0.3333, 0.3333, 0.5408], ["C", 0.5, 0.6667, 0.5408], ["C", 0.5, 0.1667, 0.5408], ["C", 0.6667, 0.5, 0.5408], ["C", 0.8333, 0.8333, 0.5408], ["C", 0.6667, 1.0, 0.5408], ["C", 0.8333, 0.3333, 0.5408], ["C", 0.0, 0.6667, 0.5408], ["C", 0.0, 0.1667, 0.5408], ["Si", 0.1667, 0.5, 0.4986], ["Si", 0.3333, 0.8333, 0.4986], ["Si", 0.1667, 1.0, 0.4986], ["Si", 0.3333, 0.3333, 0.4986], ["Si", 0.5, 0.6667, 0.4986], ["Si", 0.5, 0.1667, 0.4986], ["Si", 0.6667, 0.5, 0.4986], ["Si", 0.8333, 0.8333, 0.4986], ["Si", 0.6667, 1.0, 0.4986], ["Si", 0.8333, 0.3333, 0.4986], ["Si", 0.0, 0.6667, 0.4986], ["Si", 0.0, 0.1667, 0.4986], ["C", 0.1667, 0.6667, 0.4846], ["C", 0.3333, 0.0, 0.4846], ["C", 0.1667, 0.1667, 0.4846], ["C", 0.3333, 0.5, 0.4846], ["C", 0.5, 0.8333, 0.4846], ["C", 0.5, 0.3333, 0.4846], ["C", 0.6667, 0.6667, 0.4846], ["C", 0.8333, 0.0, 0.4846], ["C", 0.6667, 0.1667, 0.4846], ["C", 0.8333, 0.5, 0.4846], ["C", 0.0, 0.8333, 0.4846], ["C", 0.0, 0.3333, 0.4846], ["Si", 0.1667, 0.6667, 0.4425], ["Si", 0.3333, 0.0, 0.4425], ["Si", 0.1667, 0.1667, 0.4425], ["Si", 0.3333, 0.5, 0.4425], ["Si", 0.5, 0.8333, 0.4425], ["Si", 0.5, 0.3333, 0.4425], ["Si", 0.6667, 0.6667, 0.4425], ["Si", 0.8333, 0.0, 0.4425], ["Si", 0.6667, 0.1667, 0.4425], ["Si", 0.8333, 0.5, 0.4425], ["Si", 0.0, 0.8333, 0.4425], ["Si", 0.0, 0.3333, 0.4425], ["C", 1.0, 0.5, 0.4286], ["C", 0.1667, 0.8333, 0.4286], ["C", 0.0, 0.0, 0.4286], ["C", 0.1667, 0.3333, 0.4286], ["C", 0.3333, 0.6667, 0.4286], ["C", 0.3333, 0.1667, 0.4286], ["C", 0.5, 0.5, 0.4286], ["C", 0.6667, 0.8333, 0.4286], ["C", 0.5, 1.0, 0.4286], ["C", 0.6667, 0.3333, 0.4286], ["C", 0.8333, 0.6667, 0.4286], ["C", 0.8333, 0.1667, 0.4286], ["Si", 1.0, 0.5, 0.3864], ["Si", 0.1667, 0.8333, 0.3864], ["Si", 0.0, 0.0, 0.3864], ["Si", 0.1667, 0.3333, 0.3864], ["Si", 0.3333, 0.6667, 0.3864], ["Si", 0.3333, 0.1667, 0.3864], ["Si", 0.5, 0.5, 0.3864], ["Si", 0.6667, 0.8333, 0.3864], ["Si", 0.5, 1.0, 0.3864], ["Si", 0.6667, 0.3333, 0.3864], ["Si", 0.8333, 0.6667, 0.3864], ["Si", 0.8333, 0.1667, 0.3864], ["C", 0.1667, 0.6667, 0.3723], ["C", 0.3333, 0.0, 0.3723], ["C", 0.1667, 0.1667, 0.3723], ["C", 0.3333, 0.5, 0.3723], ["C", 0.5, 0.8333, 0.3723], ["C", 0.5, 0.3333, 0.3723], ["C", 0.6667, 0.6667, 0.3723], ["C", 0.8333, 0.0, 0.3723], ["C", 0.6667, 0.1667, 0.3723], ["C", 0.8333, 0.5, 0.3723], ["C", 0.0, 0.8333, 0.3723], ["C", 0.0, 0.3333, 0.3723], ["H", 0.1667, 0.6667, 0.3485], ["H", 0.3333, 0.0, 0.3485], ["H", 0.1667, 0.1667, 0.3485], ["H", 0.3333, 0.5, 0.3485], ["H", 0.5, 0.8333, 0.3485], ["H", 0.5, 0.3333, 0.3485], ["H", 0.6667, 0.6667, 0.3485], ["H", 0.8333, 0.0, 0.3485], ["H", 0.6667, 0.1667, 0.3485], ["H", 0.8333, 0.5, 0.3485], ["H", 0.0, 0.8333, 0.3485], ["H", 0.0, 0.3333, 0.3485], ["Si", 0.0026, 0.5031, 0.9994], ["Si", 0.1667, 0.833, 0.9996], ["Si", 0.005, 0.9985, 0.0005], ["Si", 0.1717, 0.3355, 0.0007], ["Si", 0.3375, 0.6678, 0.9988], ["Si", 0.3321, 0.1668, 0.0021], ["Si", 0.5063, 0.5043, 0.0005], ["Si", 0.6688, 0.8372, 0.0003], ["Si", 0.501, 0.9981, 0.0004], ["Si", 0.6706, 0.3321, 0.0001], ["Si", 0.8337, 0.6697, 0.9992], ["Si", 0.8443, 0.1701, 0.9992], ["C", 0.1705, 0.6681, 0.0131], ["C", 0.3348, 0.001, 0.0135], ["C", 0.1677, 0.1681, 0.0149], ["C", 0.3366, 0.5018, 0.0138], ["C", 0.5009, 0.8335, 0.0147], ["C", 0.5033, 0.3331, 0.014], ["C", 0.6694, 0.6707, 0.0141], ["C", 0.838, 0.001, 0.0134], ["C", 0.6714, 0.1661, 0.0126], ["C", 0.8339, 0.5009, 0.0131], ["C", 0.0013, 0.8321, 0.0144], ["C", 0.0061, 0.338, 0.0138], ["Si", 0.1675, 0.6668, 0.0556], ["Si", 0.3335, 0.9999, 0.0562], ["Si", 0.1665, 0.167, 0.0567], ["Si", 0.3337, 0.5007, 0.0561], ["Si", 0.4997, 0.8329, 0.0564], ["Si", 0.5008, 0.3334, 0.0563], ["Si", 0.6673, 0.6677, 0.0561], ["Si", 0.8341, 1.0, 0.0559], ["Si", 0.6676, 0.1665, 0.0557], ["Si", 0.8333, 0.5003, 0.0558], ["Si", 0.9998, 0.8328, 0.0561], ["Si", 0.0013, 0.3344, 0.056], ["C", 0.1667, 0.5, 0.07], ["C", 0.3333, 0.8333, 0.07], ["C", 0.1667, 1.0, 0.07], ["C", 0.3333, 0.3333, 0.07], ["C", 0.5, 0.6667, 0.07], ["C", 0.5, 0.1667, 0.07], ["C", 0.6667, 0.5, 0.07], ["C", 0.8333, 0.8333, 0.07], ["C", 0.6667, 1.0, 0.07], ["C", 0.8333, 0.3333, 0.07], ["C", 0.0, 0.6667, 0.07], ["C", 0.0, 0.1667, 0.07], ["Si", 0.1667, 0.5, 0.1123], ["Si", 0.3333, 0.8333, 0.1123], ["Si", 0.1667, 1.0, 0.1123], ["Si", 0.3333, 0.3333, 0.1123], ["Si", 0.5, 0.6667, 0.1123], ["Si", 0.5, 0.1667, 0.1123], ["Si", 0.6667, 0.5, 0.1123], ["Si", 0.8333, 0.8333, 0.1123], ["Si", 0.6667, 1.0, 0.1123], ["Si", 0.8333, 0.3333, 0.1123], ["Si", 0.0, 0.6667, 0.1123], ["Si", 0.0, 0.1667, 0.1123], ["C", 0.1667, 0.6667, 0.1263], ["C", 0.3333, 0.0, 0.1263], ["C", 0.1667, 0.1667, 0.1263], ["C", 0.3333, 0.5, 0.1263], ["C", 0.5, 0.8333, 0.1263], ["C", 0.5, 0.3333, 0.1263], ["C", 0.6667, 0.6667, 0.1263], ["C", 0.8333, 0.0, 0.1263], ["C", 0.6667, 0.1667, 0.1263], ["C", 0.8333, 0.5, 0.1263], ["C", 0.0, 0.8333, 0.1263], ["C", 0.0, 0.3333, 0.1263], ["Si", 0.1667, 0.6667, 0.1684], ["Si", 0.3333, 0.0, 0.1684], ["Si", 0.1667, 0.1667, 0.1684], ["Si", 0.3333, 0.5, 0.1684], ["Si", 0.5, 0.8333, 0.1684], ["Si", 0.5, 0.3333, 0.1684], ["Si", 0.6667, 0.6667, 0.1684], ["Si", 0.8333, 0.0, 0.1684], ["Si", 0.6667, 0.1667, 0.1684], ["Si", 0.8333, 0.5, 0.1684], ["Si", 0.0, 0.8333, 0.1684], ["Si", 0.0, 0.3333, 0.1684], ["C", 1.0, 0.5, 0.1823], ["C", 0.1667, 0.8333, 0.1823], ["C", 0.0, 0.0, 0.1823], ["C", 0.1667, 0.3333, 0.1823], ["C", 0.3333, 0.6667, 0.1823], ["C", 0.3333, 0.1667, 0.1823], ["C", 0.5, 0.5, 0.1823], ["C", 0.6667, 0.8333, 0.1823], ["C", 0.5, 1.0, 0.1823], ["C", 0.6667, 0.3333, 0.1823], ["C", 0.8333, 0.6667, 0.1823], ["C", 0.8333, 0.1667, 0.1823], ["Si", 1.0, 0.5, 0.2245], ["Si", 0.1667, 0.8333, 0.2245], ["Si", 0.0, 0.0, 0.2245], ["Si", 0.1667, 0.3333, 0.2245], ["Si", 0.3333, 0.6667, 0.2245], ["Si", 0.3333, 0.1667, 0.2245], ["Si", 0.5, 0.5, 0.2245], ["Si", 0.6667, 0.8333, 0.2245], ["Si", 0.5, 1.0, 0.2245], ["Si", 0.6667, 0.3333, 0.2245], ["Si", 0.8333, 0.6667, 0.2245], ["Si", 0.8333, 0.1667, 0.2245], ["C", 0.1667, 0.6667, 0.2386], ["C", 0.3333, 0.0, 0.2386], ["C", 0.1667, 0.1667, 0.2386], ["C", 0.3333, 0.5, 0.2386], ["C", 0.5, 0.8333, 0.2386], ["C", 0.5, 0.3333, 0.2386], ["C", 0.6667, 0.6667, 0.2386], ["C", 0.8333, 0.0, 0.2386], ["C", 0.6667, 0.1667, 0.2386], ["C", 0.8333, 0.5, 0.2386], ["C", 0.0, 0.8333, 0.2386], ["C", 0.0, 0.3333, 0.2386], ["H", 0.1667, 0.6667, 0.2624], ["H", 0.3333, 0.0, 0.2624], ["H", 0.1667, 0.1667, 0.2624], ["H", 0.3333, 0.5, 0.2624], ["H", 0.5, 0.8333, 0.2624], ["H", 0.5, 0.3333, 0.2624], ["H", 0.6667, 0.6667, 0.2624], ["H", 0.8333, 0.0, 0.2624], ["H", 0.6667, 0.1667, 0.2624], ["H", 0.8333, 0.5, 0.2624], ["H", 0.0, 0.8333, 0.2624], ["H", 0.0, 0.3333, 0.2624], ["Al", 0.612, 0.4313, 0.8248], ["O", 0.3196, 0.9987, 0.7], ["Al", 0.6633, 0.0333, 0.8938], ["O", 0.6549, 0.8495, 0.9636], ["Al", 0.8051, 0.9844, 0.7753], ["O", 0.3278, 0.1805, 0.9641], ["O", 0.4258, 0.8778, 0.8109], ["N", 0.1242, 0.1112, 0.7041], ["O", 0.4172, 0.3778, 0.8122], ["O", 0.5542, 0.3428, 0.7573], ["O", 0.3749, 0.8414, 0.7513], ["Al", 0.2618, 0.8788, 0.8132], ["O", 0.5019, 0.0021, 0.6485], ["Al", 0.6433, 0.2763, 0.7343], ["N", 0.1515, 0.3635, 0.8521], ["O", 0.0579, 0.5824, 0.8459], ["N", 0.7004, 0.0199, 0.8043], ["Si", 0.4558, 0.3805, 0.8866], ["Al", 0.9654, 0.0019, 0.8963], ["O", 0.9968, 0.5042, 0.9635], ["O", 0.0514, 0.4258, 0.9125], ["Al", 0.1472, 0.0055, 0.7815], ["N", 0.1089, 0.1301, 0.8067], ["O", 0.1077, 0.7247, 0.909], ["Al", 0.7771, 0.6695, 0.9263], ["O", 0.3455, 0.6019, 0.794], ["Al", 0.4944, 0.195, 0.7825], ["O", 0.2539, 0.897, 0.8585], ["N", 0.058, 0.4001, 0.7974], ["O", 0.2026, 0.0423, 0.9147], ["O", 0.7026, 0.8582, 0.6469], ["N", 0.1756, 0.351, 0.6504], ["O", 0.8434, 0.6718, 0.7534], ["N", 0.9929, 0.8167, 0.6932], ["O", 0.8298, 0.8064, 0.8496], ["N", 0.644, 0.6811, 0.9026], ["N", 0.5622, 0.1071, 0.7564], ["O", 0.8386, 0.1928, 0.6493], ["O", 0.256, 0.3747, 0.7581], ["Al", 0.0056, 0.3469, 0.6686], ["O", 0.7882, 0.966, 0.8863], ["N", 0.6955, 0.744, 0.7004], ["O", 0.8469, 0.8572, 0.7927], ["Si", 0.7153, 0.7907, 0.8732], ["Al", 0.3549, 0.5002, 0.9467], ["O", 0.6042, 0.259, 0.8162], ["N", 0.9586, 0.117, 0.7545], ["N", 0.5324, 0.9189, 0.6988], ["O", 0.1662, 0.5651, 0.7472], ["Al", 0.0973, 0.8654, 0.9316], ["O", 0.0655, 0.0233, 0.8635], ["O", 0.8744, 0.1838, 0.9641], ["Al", 0.3558, 0.8692, 0.6751], ["O", 0.1961, 0.7265, 0.7009], ["N", 0.4872, 0.5152, 0.6495], ["O", 0.0347, 0.0077, 0.9645], ["O", 0.8228, 0.5203, 0.9174], ["Al", 0.5679, 0.8994, 0.8327], ["O", 0.5225, 0.8618, 0.9131], ["Si", 0.0332, 0.4027, 0.8346], ["Si", 0.1446, 0.9636, 0.7118], ["O", 0.1931, 0.8268, 0.6482], ["Al", 0.7011, 0.3319, 0.9215], ["Al", 0.0599, 0.7008, 0.6747], ["Al", 0.6522, 0.6017, 0.6715], ["Al", 0.1937, 0.4453, 0.8879], ["N", 0.3617, 0.671, 0.9594], ["O", 0.9335, 0.8389, 0.9147], ["O", 0.4927, 0.974, 0.9637], ["Al", 0.1862, 0.7515, 0.7454], ["Si", 0.1854, 0.5664, 0.7842], ["N", 0.146, 0.7009, 0.7908], ["Al", 0.2431, 0.273, 0.8335], ["Si", 0.6587, 0.8761, 0.713], ["N", 0.9734, 0.5033, 0.6558], ["N", 0.5072, 0.4958, 0.9626], ["O", 0.1942, 0.3351, 0.9623], ["Si", 0.3377, 0.5135, 0.6634], ["O", 0.0044, 0.0229, 0.6472], ["O", 0.5956, 0.6213, 0.7792], ["N", 0.1471, 0.9129, 0.7474], ["Al", 0.1799, 0.7169, 0.8735], ["Al", 0.0031, 0.5542, 0.9269], ["O", 0.5221, 0.317, 0.9132], ["O", 0.8316, 0.6807, 0.9634], ["Al", 0.1693, 0.1722, 0.6656], ["Al", 0.9712, 0.9431, 0.8275], ["Al", 0.7077, 0.1755, 0.8276], ["O", 0.8663, 0.3029, 0.8438], ["O", 0.2897, 0.6431, 0.8832], ["Al", 0.4464, 0.9884, 0.726], ["O", 0.0718, 0.8588, 0.815], ["N", 0.7891, 0.5764, 0.8106], ["Al", 0.8538, 0.8931, 0.6724], ["O", 0.6521, 0.887, 0.7505], ["N", 0.7108, 0.2518, 0.6994], ["Al", 0.6905, 0.0895, 0.6795], ["N", 0.8198, 0.023, 0.6982], ["O", 0.3296, 0.656, 0.6483], ["N", 0.0379, 0.3151, 0.7064], ["N", 0.7511, 0.2029, 0.912], ["Al", 0.4924, 0.3296, 0.9523], ["O", 0.3322, 0.2331, 0.867], ["O", 0.5608, 0.7657, 0.8575], ["O", 0.6487, 0.3204, 0.9621], ["Al", 0.415, 0.4917, 0.782], ["Al", 0.2025, 0.4457, 0.7254], ["Al", 0.2316, 0.0415, 0.8751], ["Al", 0.533, 0.9351, 0.7748], ["Al", 0.0861, 0.2546, 0.7794], ["O", 0.5807, 0.459, 0.8623], ["Al", 0.8285, 0.6961, 0.7164], ["O", 0.6528, 0.3505, 0.6454], ["O", 0.3403, 0.524, 0.6988], ["Si", 0.7636, 0.6751, 0.7836], ["Al", 0.771, 0.4044, 0.6748], ["Si", 0.506, 0.8386, 0.9497], ["Si", 0.9823, 0.1415, 0.7171], ["Al", 0.9252, 0.2447, 0.928], ["O", 0.035, 0.1644, 0.917], ["O", 0.3236, 0.0572, 0.7971], ["O", 0.604, 0.0439, 0.8577], ["O", 0.3104, 0.168, 0.6471], ["Al", 0.1599, 0.1573, 0.944], ["O", 0.163, 0.8341, 0.9637], ["O", 0.7402, 0.5279, 0.6956], ["N", 0.3601, 0.4576, 0.9049], ["Al", 0.4679, 0.6774, 0.8934], ["O", 0.8121, 0.6788, 0.647], ["Al", 0.9839, 0.6525, 0.8139]]}, "structure_after_r2scan": {"lattice_angstrom": [[9.228, 5.328, 0.0], [-9.228, 5.328, 0.0], [0.0, 0.0, 44.86]], "sites_fractional": [["Si", 0.9906, 0.5013, 0.6142], ["Si", 0.1706, 0.834, 0.6115], ["Si", 0.9986, 0.004, 0.6099], ["Si", 0.1662, 0.3365, 0.6102], ["Si", 0.3319, 0.6665, 0.6105], ["Si", 0.3299, 0.1681, 0.6114], ["Si", 0.497, 0.5018, 0.6107], ["Si", 0.6695, 0.8376, 0.6111], ["Si", 0.4996, 0.0018, 0.6119], ["Si", 0.6603, 0.3367, 0.61], ["Si", 0.8261, 0.6698, 0.6106], ["Si", 0.8311, 0.1692, 0.6112], ["C", 0.1625, 0.6641, 0.598], ["C", 0.3332, 0.0017, 0.5976], ["C", 0.1644, 0.1692, 0.5963], ["C", 0.3311, 0.5016, 0.5962], ["C", 0.4989, 0.8344, 0.5977], ["C", 0.4946, 0.334, 0.5964], ["C", 0.6629, 0.6686, 0.596], ["C", 0.8333, 0.0048, 0.5963], ["C", 0.6649, 0.1687, 0.5976], ["C", 0.8307, 0.5038, 0.5973], ["C", 0.0007, 0.835, 0.5984], ["C", 0.9975, 0.3373, 0.5984], ["Si", 0.1652, 0.6653, 0.5553], ["Si", 0.3335, 0.0003, 0.5552], ["Si", 0.1663, 0.1673, 0.5546], ["Si", 0.3331, 0.5002, 0.5545], ["Si", 0.4998, 0.8332, 0.5552], ["Si", 0.4988, 0.3333, 0.5547], ["Si", 0.6657, 0.6666, 0.5546], ["Si", 0.8334, 0.0012, 0.5546], ["Si", 0.6661, 0.1665, 0.5551], ["Si", 0.8335, 0.5009, 0.5551], ["Si", 0.0004, 0.8334, 0.5553], ["Si", 0.9994, 0.3344, 0.5554], ["C", 0.1667, 0.5, 0.5408], ["C", 0.3333, 0.8333, 0.5408], ["C", 0.1667, 1.0, 0.5408], ["C", 0.3333, 0.3333, 0.5408], ["C", 0.5, 0.6667, 0.5408], ["C", 0.5, 0.1667, 0.5408], ["C", 0.6667, 0.5, 0.5408], ["C", 0.8333, 0.8333, 0.5408], ["C", 0.6667, 1.0, 0.5408], ["C", 0.8333, 0.3333, 0.5408], ["C", 0.0, 0.6667, 0.5408], ["C", 0.0, 0.1667, 0.5408], ["Si", 0.1667, 0.5, 0.4986], ["Si", 0.3333, 0.8333, 0.4986], ["Si", 0.1667, 1.0, 0.4986], ["Si", 0.3333, 0.3333, 0.4986], ["Si", 0.5, 0.6667, 0.4986], ["Si", 0.5, 0.1667, 0.4986], ["Si", 0.6667, 0.5, 0.4986], ["Si", 0.8333, 0.8333, 0.4986], ["Si", 0.6667, 1.0, 0.4986], ["Si", 0.8333, 0.3333, 0.4986], ["Si", 0.0, 0.6667, 0.4986], ["Si", 0.0, 0.1667, 0.4986], ["C", 0.1667, 0.6667, 0.4846], ["C", 0.3333, 0.0, 0.4846], ["C", 0.1667, 0.1667, 0.4846], ["C", 0.3333, 0.5, 0.4846], ["C", 0.5, 0.8333, 0.4846], ["C", 0.5, 0.3333, 0.4846], ["C", 0.6667, 0.6667, 0.4846], ["C", 0.8333, 0.0, 0.4846], ["C", 0.6667, 0.1667, 0.4846], ["C", 0.8333, 0.5, 0.4846], ["C", 0.0, 0.8333, 0.4846], ["C", 0.0, 0.3333, 0.4846], ["Si", 0.1667, 0.6667, 0.4425], ["Si", 0.3333, 0.0, 0.4425], ["Si", 0.1667, 0.1667, 0.4425], ["Si", 0.3333, 0.5, 0.4425], ["Si", 0.5, 0.8333, 0.4425], ["Si", 0.5, 0.3333, 0.4425], ["Si", 0.6667, 0.6667, 0.4425], ["Si", 0.8333, 0.0, 0.4425], ["Si", 0.6667, 0.1667, 0.4425], ["Si", 0.8333, 0.5, 0.4425], ["Si", 0.0, 0.8333, 0.4425], ["Si", 0.0, 0.3333, 0.4425], ["C", 1.0, 0.5, 0.4286], ["C", 0.1667, 0.8333, 0.4286], ["C", 0.0, 0.0, 0.4286], ["C", 0.1667, 0.3333, 0.4286], ["C", 0.3333, 0.6667, 0.4286], ["C", 0.3333, 0.1667, 0.4286], ["C", 0.5, 0.5, 0.4286], ["C", 0.6667, 0.8333, 0.4286], ["C", 0.5, 1.0, 0.4286], ["C", 0.6667, 0.3333, 0.4286], ["C", 0.8333, 0.6667, 0.4286], ["C", 0.8333, 0.1667, 0.4286], ["Si", 1.0, 0.5, 0.3864], ["Si", 0.1667, 0.8333, 0.3864], ["Si", 0.0, 0.0, 0.3864], ["Si", 0.1667, 0.3333, 0.3864], ["Si", 0.3333, 0.6667, 0.3864], ["Si", 0.3333, 0.1667, 0.3864], ["Si", 0.5, 0.5, 0.3864], ["Si", 0.6667, 0.8333, 0.3864], ["Si", 0.5, 1.0, 0.3864], ["Si", 0.6667, 0.3333, 0.3864], ["Si", 0.8333, 0.6667, 0.3864], ["Si", 0.8333, 0.1667, 0.3864], ["C", 0.1667, 0.6667, 0.3723], ["C", 0.3333, 0.0, 0.3723], ["C", 0.1667, 0.1667, 0.3723], ["C", 0.3333, 0.5, 0.3723], ["C", 0.5, 0.8333, 0.3723], ["C", 0.5, 0.3333, 0.3723], ["C", 0.6667, 0.6667, 0.3723], ["C", 0.8333, 0.0, 0.3723], ["C", 0.6667, 0.1667, 0.3723], ["C", 0.8333, 0.5, 0.3723], ["C", 0.0, 0.8333, 0.3723], ["C", 0.0, 0.3333, 0.3723], ["H", 0.1667, 0.6667, 0.3485], ["H", 0.3333, 0.0, 0.3485], ["H", 0.1667, 0.1667, 0.3485], ["H", 0.3333, 0.5, 0.3485], ["H", 0.5, 0.8333, 0.3485], ["H", 0.5, 0.3333, 0.3485], ["H", 0.6667, 0.6667, 0.3485], ["H", 0.8333, 0.0, 0.3485], ["H", 0.6667, 0.1667, 0.3485], ["H", 0.8333, 0.5, 0.3485], ["H", 0.0, 0.8333, 0.3485], ["H", 0.0, 0.3333, 0.3485], ["Si", 0.002, 0.5, 0.9992], ["Si", 0.1653, 0.8297, 0.9993], ["Si", 0.0031, 0.9954, 0.0005], ["Si", 0.1698, 0.3311, 0.0004], ["Si", 0.3361, 0.6637, 0.9987], ["Si", 0.3307, 0.1631, 0.0018], ["Si", 0.5055, 0.5005, 0.0], ["Si", 0.6681, 0.8341, 0.0003], ["Si", 0.5001, 0.9943, 0.9999], ["Si", 0.6697, 0.3282, 0.9999], ["Si", 0.8329, 0.6662, 0.999], ["Si", 0.8433, 0.167, 0.999], ["C", 0.1696, 0.6655, 0.013], ["C", 0.3342, 0.9979, 0.0132], ["C", 0.1669, 0.1651, 0.0149], ["C", 0.3354, 0.498, 0.0137], ["C", 0.5, 0.8303, 0.0146], ["C", 0.5025, 0.3298, 0.0139], ["C", 0.6685, 0.6677, 0.0139], ["C", 0.8367, 0.9983, 0.0135], ["C", 0.6704, 0.1627, 0.0125], ["C", 0.8332, 0.4977, 0.013], ["C", 0.0003, 0.8292, 0.0143], ["C", 0.0049, 0.335, 0.0138], ["Si", 0.1674, 0.6664, 0.0555], ["Si", 0.3334, 0.9993, 0.0559], ["Si", 0.1664, 0.1665, 0.0566], ["Si", 0.3334, 0.5, 0.0559], ["Si", 0.4995, 0.8323, 0.0562], ["Si", 0.5006, 0.3328, 0.0562], ["Si", 0.6671, 0.6672, 0.0559], ["Si", 0.8338, 0.9994, 0.0558], ["Si", 0.6675, 0.1658, 0.0556], ["Si", 0.8332, 0.4996, 0.0556], ["Si", 0.9996, 0.8321, 0.056], ["Si", 0.0012, 0.3339, 0.0559], ["C", 0.1667, 0.5, 0.07], ["C", 0.3333, 0.8333, 0.07], ["C", 0.1667, 1.0, 0.07], ["C", 0.3333, 0.3333, 0.07], ["C", 0.5, 0.6667, 0.07], ["C", 0.5, 0.1667, 0.07], ["C", 0.6667, 0.5, 0.07], ["C", 0.8333, 0.8333, 0.07], ["C", 0.6667, 1.0, 0.07], ["C", 0.8333, 0.3333, 0.07], ["C", 0.0, 0.6667, 0.07], ["C", 0.0, 0.1667, 0.07], ["Si", 0.1667, 0.5, 0.1123], ["Si", 0.3333, 0.8333, 0.1123], ["Si", 0.1667, 1.0, 0.1123], ["Si", 0.3333, 0.3333, 0.1123], ["Si", 0.5, 0.6667, 0.1123], ["Si", 0.5, 0.1667, 0.1123], ["Si", 0.6667, 0.5, 0.1123], ["Si", 0.8333, 0.8333, 0.1123], ["Si", 0.6667, 1.0, 0.1123], ["Si", 0.8333, 0.3333, 0.1123], ["Si", 0.0, 0.6667, 0.1123], ["Si", 0.0, 0.1667, 0.1123], ["C", 0.1667, 0.6667, 0.1263], ["C", 0.3333, 0.0, 0.1263], ["C", 0.1667, 0.1667, 0.1263], ["C", 0.3333, 0.5, 0.1263], ["C", 0.5, 0.8333, 0.1263], ["C", 0.5, 0.3333, 0.1263], ["C", 0.6667, 0.6667, 0.1263], ["C", 0.8333, 0.0, 0.1263], ["C", 0.6667, 0.1667, 0.1263], ["C", 0.8333, 0.5, 0.1263], ["C", 0.0, 0.8333, 0.1263], ["C", 0.0, 0.3333, 0.1263], ["Si", 0.1667, 0.6667, 0.1684], ["Si", 0.3333, 0.0, 0.1684], ["Si", 0.1667, 0.1667, 0.1684], ["Si", 0.3333, 0.5, 0.1684], ["Si", 0.5, 0.8333, 0.1684], ["Si", 0.5, 0.3333, 0.1684], ["Si", 0.6667, 0.6667, 0.1684], ["Si", 0.8333, 0.0, 0.1684], ["Si", 0.6667, 0.1667, 0.1684], ["Si", 0.8333, 0.5, 0.1684], ["Si", 0.0, 0.8333, 0.1684], ["Si", 0.0, 0.3333, 0.1684], ["C", 1.0, 0.5, 0.1823], ["C", 0.1667, 0.8333, 0.1823], ["C", 0.0, 0.0, 0.1823], ["C", 0.1667, 0.3333, 0.1823], ["C", 0.3333, 0.6667, 0.1823], ["C", 0.3333, 0.1667, 0.1823], ["C", 0.5, 0.5, 0.1823], ["C", 0.6667, 0.8333, 0.1823], ["C", 0.5, 1.0, 0.1823], ["C", 0.6667, 0.3333, 0.1823], ["C", 0.8333, 0.6667, 0.1823], ["C", 0.8333, 0.1667, 0.1823], ["Si", 1.0, 0.5, 0.2245], ["Si", 0.1667, 0.8333, 0.2245], ["Si", 0.0, 0.0, 0.2245], ["Si", 0.1667, 0.3333, 0.2245], ["Si", 0.3333, 0.6667, 0.2245], ["Si", 0.3333, 0.1667, 0.2245], ["Si", 0.5, 0.5, 0.2245], ["Si", 0.6667, 0.8333, 0.2245], ["Si", 0.5, 1.0, 0.2245], ["Si", 0.6667, 0.3333, 0.2245], ["Si", 0.8333, 0.6667, 0.2245], ["Si", 0.8333, 0.1667, 0.2245], ["C", 0.1667, 0.6667, 0.2386], ["C", 0.3333, 0.0, 0.2386], ["C", 0.1667, 0.1667, 0.2386], ["C", 0.3333, 0.5, 0.2386], ["C", 0.5, 0.8333, 0.2386], ["C", 0.5, 0.3333, 0.2386], ["C", 0.6667, 0.6667, 0.2386], ["C", 0.8333, 0.0, 0.2386], ["C", 0.6667, 0.1667, 0.2386], ["C", 0.8333, 0.5, 0.2386], ["C", 0.0, 0.8333, 0.2386], ["C", 0.0, 0.3333, 0.2386], ["H", 0.1667, 0.6667, 0.2624], ["H", 0.3333, 0.0, 0.2624], ["H", 0.1667, 0.1667, 0.2624], ["H", 0.3333, 0.5, 0.2624], ["H", 0.5, 0.8333, 0.2624], ["H", 0.5, 0.3333, 0.2624], ["H", 0.6667, 0.6667, 0.2624], ["H", 0.8333, 0.0, 0.2624], ["H", 0.6667, 0.1667, 0.2624], ["H", 0.8333, 0.5, 0.2624], ["H", 0.0, 0.8333, 0.2624], ["H", 0.0, 0.3333, 0.2624], ["Al", 0.6085, 0.4135, 0.8239], ["O", 0.3166, 0.9836, 0.6996], ["Al", 0.6626, 0.0189, 0.8931], ["O", 0.6538, 0.8441, 0.9636], ["Al", 0.8005, 0.9655, 0.7748], ["O", 0.3262, 0.1744, 0.9637], ["O", 0.4209, 0.8574, 0.8104], ["N", 0.1224, 0.0982, 0.7039], ["O", 0.4117, 0.3568, 0.8114], ["O", 0.5499, 0.3236, 0.7565], ["O", 0.3709, 0.8225, 0.7507], ["Al", 0.2577, 0.8592, 0.8125], ["O", 0.502, 0.9943, 0.6485], ["Al", 0.6381, 0.2564, 0.7336], ["N", 0.149, 0.3456, 0.8517], ["O", 0.0561, 0.5638, 0.8453], ["N", 0.6956, 0.0017, 0.8035], ["Si", 0.4539, 0.3664, 0.886], ["Al", 0.966, 0.9881, 0.8958], ["O", 0.9994, 0.5003, 0.9634], ["O", 0.05, 0.4113, 0.9122], ["Al", 0.1446, 0.9871, 0.781], ["N", 0.1049, 0.1109, 0.8061], ["O", 0.1072, 0.7091, 0.9084], ["Al", 0.7766, 0.6564, 0.926], ["O", 0.3408, 0.5809, 0.7932], ["Al", 0.4906, 0.1763, 0.7818], ["O", 0.2507, 0.88, 0.8581], ["N", 0.0537, 0.3805, 0.7966], ["O", 0.201, 0.0284, 0.914], ["O", 0.6992, 0.857, 0.6464], ["N", 0.1743, 0.3456, 0.65], ["O", 0.8392, 0.656, 0.7526], ["N", 0.9902, 0.8056, 0.6928], ["O", 0.8286, 0.7889, 0.8494], ["N", 0.6425, 0.6656, 0.9022], ["N", 0.5583, 0.0884, 0.7556], ["O", 0.8371, 0.1844, 0.6488], ["O", 0.2515, 0.3559, 0.7573], ["Al", 0.0026, 0.3363, 0.6682], ["O", 0.7882, 0.9511, 0.8857], ["N", 0.6898, 0.7274, 0.6997], ["O", 0.8424, 0.8386, 0.7923], ["Si", 0.7145, 0.7751, 0.8729], ["Al", 0.3513, 0.4916, 0.9466], ["O", 0.6005, 0.2408, 0.8154], ["N", 0.9523, 0.0995, 0.7538], ["N", 0.5277, 0.9017, 0.6981], ["O", 0.161, 0.5465, 0.7464], ["Al", 0.099, 0.8509, 0.9302], ["O", 0.0645, 0.0073, 0.8628], ["O", 0.8748, 0.1793, 0.964], ["Al", 0.3532, 0.8541, 0.6743], ["O", 0.1925, 0.7118, 0.7004], ["N", 0.4845, 0.5101, 0.6489], ["O", 0.0301, 0.0037, 0.9648], ["O", 0.8211, 0.5058, 0.9175], ["Al", 0.5643, 0.8819, 0.8321], ["O", 0.5218, 0.8495, 0.9128], ["Si", 0.0305, 0.3833, 0.8339], ["Si", 0.1426, 0.9499, 0.7115], ["O", 0.1903, 0.8177, 0.6481], ["Al", 0.698, 0.3169, 0.9215], ["Al", 0.0572, 0.6891, 0.6746], ["Al", 0.6478, 0.5846, 0.6713], ["Al", 0.1915, 0.4294, 0.8873], ["N", 0.361, 0.6643, 0.9593], ["O", 0.934, 0.8255, 0.9143], ["O", 0.4916, 0.967, 0.9633], ["Al", 0.1822, 0.7336, 0.745], ["Si", 0.1813, 0.5472, 0.7835], ["N", 0.1425, 0.6821, 0.7899], ["Al", 0.2387, 0.254, 0.8329], ["Si", 0.6547, 0.8598, 0.7123], ["N", 0.9704, 0.4936, 0.6554], ["N", 0.5049, 0.4889, 0.9622], ["O", 0.1916, 0.3277, 0.9622], ["Si", 0.3352, 0.5066, 0.663], ["O", 0.0018, 0.0157, 0.647], ["O", 0.591, 0.6006, 0.7789], ["N", 0.1444, 0.8963, 0.7469], ["Al", 0.1777, 0.6995, 0.8727], ["Al", 0.0015, 0.539, 0.9264], ["O", 0.5206, 0.3053, 0.913], ["O", 0.829, 0.6717, 0.9633], ["Al", 0.1663, 0.1636, 0.6656], ["Al", 0.9685, 0.9245, 0.8269], ["Al", 0.7041, 0.1573, 0.8269], ["O", 0.8636, 0.2831, 0.843], ["O", 0.2887, 0.6275, 0.8827], ["Al", 0.4409, 0.9691, 0.7255], ["O", 0.0683, 0.8394, 0.8142], ["N", 0.7866, 0.5572, 0.8096], ["Al", 0.8479, 0.8758, 0.6711], ["O", 0.6484, 0.8689, 0.7497], ["N", 0.7064, 0.2356, 0.6986], ["Al", 0.6844, 0.072, 0.6785], ["N", 0.8155, 0.007, 0.6974], ["O", 0.3287, 0.6521, 0.6484], ["N", 0.0344, 0.2991, 0.7055], ["N", 0.7486, 0.1885, 0.9114], ["Al", 0.4913, 0.3234, 0.9518], ["O", 0.3304, 0.2171, 0.8667], ["O", 0.5598, 0.7499, 0.8571], ["O", 0.6456, 0.3119, 0.9621], ["Al", 0.4102, 0.471, 0.7813], ["Al", 0.1989, 0.4287, 0.7249], ["Al", 0.2304, 0.0257, 0.8744], ["Al", 0.5285, 0.9165, 0.7742], ["Al", 0.0819, 0.235, 0.7786], ["O", 0.5772, 0.442, 0.8614], ["Al", 0.826, 0.6839, 0.7158], ["O", 0.6516, 0.3502, 0.6453], ["O", 0.3362, 0.5137, 0.6984], ["Si", 0.7598, 0.6565, 0.7831], ["Al", 0.7681, 0.3899, 0.6745], ["Si", 0.5046, 0.8311, 0.9495], ["Si", 0.9771, 0.1253, 0.7164], ["Al", 0.9224, 0.2299, 0.9274], ["O", 0.0337, 0.1513, 0.9164], ["O", 0.3206, 0.0379, 0.7965], ["O", 0.6012, 0.0268, 0.8572], ["O", 0.3087, 0.1634, 0.647], ["Al", 0.1575, 0.1471, 0.9439], ["O", 0.1617, 0.8286, 0.9634], ["O", 0.7411, 0.5165, 0.6947], ["N", 0.3586, 0.443, 0.9045], ["Al", 0.467, 0.6627, 0.8931], ["O", 0.8085, 0.68, 0.6468], ["Al", 0.9808, 0.6329, 0.813]]}, "definitions": "The barrier for holes is the channel's valence edge less the insulator's, and that for electrons is the insulator's conduction edge less the channel's. By our own rule, the glass's valence edge passes over one filled level for every 20 anions, which in oxides usually puts it 0.2 to 0.7 eV under the highest, and with nitrogen can put it further. Its conduction edge passes over up to as many empty levels that are spread over fewer than ten atoms.", "run_times": ["r²SCAN and HSE06 on the channel's crystal (8 atoms): 8 s on 16 vCPUs (Intel Xeon).", "melt, quench and vibrations of the glass with PET-MAD, 6 runs (127 atoms): 1,505 to 2,962 s each on 4 vCPUs (AMD EPYC, Intel Xeon).", "r²SCAN relaxation of the glass in the DFT code, 6 runs (127 atoms): 155 to 329 s each on 16 vCPUs (Intel Xeon).", "levels of the glass in the DFT code, once with HSE06 and twice with dielectric-dependent PBE0, 6 runs (127 atoms): 204 to 456 s each on 16 vCPUs (Intel Xeon).", "melt and quench of the insulator on the channel with PET-MAD, 10 runs (298 atoms): 850 to 2,720 s each on 16 vCPUs (AMD EPYC, Intel Xeon).", "r²SCAN relaxation of the stack in the DFT code, 10 runs (394 atoms): 168 to 288 s each on 16 vCPUs (Intel Xeon)."]}